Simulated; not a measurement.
{"formula": "ZrRhCuGa", "space_group": "F-43m", "property": "Bader charges", "method": {"name": "r²SCAN, with Bader's analysis of the density", "program": "our DFT code", "known_error": "In our tests on over 100 crystals, our DFT code's and VASP's mean charges of an element differed by 0.01 e in the median, and by about 0.3 e at most, in perchlorates, where our DFT code's match a calculation with all the electrons."}, "notes": ["A Bader charge is not an oxidation state: in a salt it's usually smaller, and in an alloy it also counts how the atoms share the space.", "Our own script averages the atoms' charges, and gives any maximum of the density on a bond between two like atoms of a non-metal or metalloid to those atoms.", "Electrons between the atoms, as in an electride, count as an atom's unless the density has a maximum there."], "values": {"mean_charges_e": {"Zr": 1.61, "Rh": -1.28, "Cu": -0.38, "Ga": 0.05}, "mean_basin_volumes_Å3": {"Zr": 12.9, "Rh": 19.8, "Cu": 14.0, "Ga": 14.6}}, "structure": {"cell": {"a": 6.261}, "sites": [["Zr", "4a", 0, 0, 0], ["Rh", "4c", 0.25, 0.25, 0.25], ["Cu", "4d", 0.75, 0.75, 0.75], ["Ga", "4b", 0.5, 0.5, 0.5]], "relaxed_in": "r²SCAN", "starting_structure": "a calculated one from the Open Quantum Materials Database"}, "ground_state": {"method": "r²SCAN", "program": "our DFT code", "energy_above_hull_meV_per_atom": 105, "magnetic_order": "none"}, "run_times": {"this_property": ["Our DFT code, r²SCAN single point with Bader charges (4 atoms, 15×15×15 k-mesh): 29 s on 4 vCPUs (Intel Xeon)."]}}